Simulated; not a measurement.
{"formula": "(NH4)2CdNi(SCN)6", "space_group": "P2_1/c", "property": "relaxed structure and formation energy", "method": {"name": "r²SCAN+rVV10", "program": "dft", "known_error": "On molecular and organic crystals with hydrogen in our tests, none with a Hubbard U, it put 14 formation energies 0.1 eV per atom below their measured enthalpies, and made volumes 5% too small, on average. Its competing phases and elements may have used any of our builds. Put on one zero, their energies agreed within 0.13 meV per atom in nine of ten, but about one magnetic run in fifty ended in another state."}, "notes": ["The hull is built from a list of measured and predicted phases of these elements, in the same method. Most of those were relaxed by a learned potential and then loosely by DFT, which in a few left the potential's cell as it was.", "In our tests the cohesive energies of 22 transition metals missed by 0.4 eV per atom on average, and a compound carries its elements' errors in proportion.", "The formation energy leaves out zero-point energy, which matters with so much hydrogen, and in our tests those of compounds rich in N–H bonds lay 0.06 to 0.19 eV per atom below their measured enthalpies.", "A label such as C1 counts that element's sites, in the structure's order.", "Our list of phases has no other structure of this formula, so none was compared.", "Without a U, the gap in r²SCAN+rVV10 of a compound with moments on an open d shell can be several times too narrow.", "r²SCAN+rVV10 can choose the wrong magnetic order, or give one to a crystal that really has none."], "caution": "Some of these results are doubtful; see the notes after them.", "values": {"formation_energy_eV_per_atom": -0.075, "energy_above_hull_meV_per_atom": 181, "cohesive_energy_eV_per_atom": 4.34, "band_gap_eV": 3.12, "gap_is_direct": false, "least_direct_gap_eV": 3.13, "density_g_per_cm3": 2.1, "volume_Å3_per_atom": 14.61, "magnetic_order": "ferromagnetic", "kind_of_order_is_decided_in_this_method": false, "net_moment_μB_per_formula_unit": 2.0, "dimensions_of_bonding": 3, "is_polar": false, "nearest_neighbours_Å": {"N–H": 1.03, "C–N": 1.17, "C–S": 1.64, "Ni–N": 2.03, "Cd–S": 2.7}, "neighbours": {"Cd": "6 S (4 at 2.70 and 2 at 2.72 Å) [CdS₆ octahedron, angles 85 to 95°]", "Ni": "6 N (2 at 2.03, 2 at 2.04 and 2 at 2.06 Å) [NiN₆ octahedron]", "C1, C2 and C3": "1 N at 1.17 Å and 1 S at 1.64 to 1.65 Å (N–C–S 177 to 178°)", "N1": "4 H at 1.03 Å", "N2, N3 and N4": "1 C at 1.17 Å and 1 Ni at 2.03 to 2.06 Å (C–N–Ni 157 to 173°)", "H1, H2 and H4": "1 N at 1.03 Å, facing 1 S at 2.28 to 2.46 Å (N–H···S 152 to 172°)", "H3": "1 N at 1.03 Å, facing 1 N at 2.45 Å (N–H···N 144°)", "S1, S2 and S3": "1 C at 1.64 to 1.65 Å and 1 Cd at 2.70 to 2.72 Å (C–S–Cd 98 to 103°)"}, "lowest_mixture_of_other_formulas": [{"formula": "(NH4)2S5", "space_group": "P2_1/c", "share_of_atoms": 0.3, "formation_energy_eV_per_atom": -0.3, "structure_is_from": "the Materials Project"}, {"formula": "C3H6N6", "space_group": "P2_1/c", "share_of_atoms": 0.267, "formation_energy_eV_per_atom": -0.23}, {"formula": "C", "share_of_atoms": 0.147}, {"formula": "N2", "space_group": "P4_2/mnm", "share_of_atoms": 0.12, "formation_energy_eV_per_atom": -0.047, "structure_is_from": "the Materials Project"}, {"formula": "NiS2", "space_group": "Pa-3", "share_of_atoms": 0.1, "formation_energy_eV_per_atom": -0.46, "structure_is_from": "the Materials Project"}, {"formula": "CdS", "space_group": "P6_3mc", "share_of_atoms": 0.067, "formation_energy_eV_per_atom": -0.786, "structure_is_from": "the Materials Project"}], "energy_above_that_mixture_meV_per_atom": 181}, "measured": ["Measured at 90 K: a = 8.717 Å, b = 8.617 Å, c = 14.438 Å and β = 123.79° (Xie et al., CrystEngComm, 2016; COD 7225148). The relaxed volume is 2.7% smaller. In the measured cell, the relaxed fractional coordinates put every atom but H within 0.11 Å of its measured place, and every H within 0.55 Å. A measured place of H is often rough, above all where it was found with X-rays, which hardly see H and put it too near the atom that it is bonded to.", "Measured: volume 15.02 Å³/atom (90 K, diffraction)."], "structure": {"cell": {"a": 8.607, "b": 8.587, "c": 14.025, "beta": 122.24}, "sites": [["Cd", "2a", 0, 0, 0], ["Ni", "2d", 0.5, 0, 0.5], ["C", "4e", 0.1141, 0.0402, 0.2682], ["C", "4e", 0.2269, 0.6532, 0.0599], ["C", "4e", 0.4131, 0.187, 0.0871], ["N", "4e", 0.2483, 0.1439, 0.7228], ["N", "4e", 0.26, 0.0228, 0.3486], ["N", "4e", 0.3555, 0.6149, 0.0581], ["N", "4e", 0.4466, 0.2062, 0.5499], ["H", "4e", 0.1533, 0.1518, 0.6374], ["H", "4e", 0.1903, 0.0932, 0.7634], ["H", "4e", 0.2969, 0.2528, 0.7547], ["H", "4e", 0.3577, 0.0755, 0.7381], ["S", "4e", 0.0469, 0.6988, 0.066], ["S", "4e", 0.0881, 0.5736, 0.3459], ["S", "4e", 0.3653, 0.0403, 0.1428]], "relaxed_in": "r²SCAN+rVV10", "before_relaxation": {"source": "a measured one from the Crystallography Open Database", "space_group": "P2_1/c", "cell": {"a": 8.717, "b": 8.617, "c": 14.438, "beta": 123.79}, "sites": [["Cd", "2a", 0, 0, 0], ["Ni", "2d", 0.5, 0, 0.5], ["C", "4e", 0.1142, 0.037, 0.2655], ["C", "4e", 0.231, 0.6557, 0.0579], ["C", "4e", 0.4105, 0.1927, 0.0874], ["N", "4e", 0.2462, 0.1374, 0.727], ["N", "4e", 0.2568, 0.0222, 0.346], ["N", "4e", 0.3524, 0.6183, 0.0523], ["N", "4e", 0.4424, 0.2059, 0.5489], ["H", "4e", 0.1706, 0.0973, 0.6603], ["H", "4e", 0.196, 0.1265, 0.7653], ["H", "4e", 0.2606, 0.2371, 0.721], ["H", "4e", 0.3542, 0.0918, 0.7573], ["S", "4e", 0.0548, 0.7025, 0.0672], ["S", "4e", 0.0903, 0.5675, 0.3525], ["S", "4e", 0.3653, 0.0504, 0.1473]]}}, "notes_on_the_results": {"notes": ["DFT reaches this structure both by itself and after a learned potential has taken the relaxation's first steps. No distortion of lower symmetry was looked for, except any that an order of spins or orbitals brings, so the crystal may be unstable against one.", "The formation energy is relative to hcp Cd, ferromagnetic fcc Ni, graphite, N₂ molecules, H₂ molecules and orthorhombic S₈.", "The magnetic order is undecided, since the lowest states are too close to rank with confidence. The spins lie 8.2 Å or more apart and hardly couple, so they would be paramagnetic at all but the lowest temperatures.", "The gap depends on the order: in r²SCAN+rVV10 and on the same k-points, another state, with opposed spins and no net moment, has a gap that is 0.08 eV wider.", "The band gap is indirect, from Γ to the zone-boundary point k = (0.5, 0, 0). Both edges of the gap belong to the minority spin. The least direct gap within one spin lies at Γ. Here k is in the reciprocal axes of the conventional cell."]}, "run_times": {"relaxation_and_ground_state": ["The learned potential PET-OMat, first guess at the structure, which DFT may not use (60 atoms): 25 s on 4 vCPUs (AMD EPYC).", "r²SCAN+rVV10 single point, 10 runs: from 8 s (60 atoms, 8 k-points, light settings) to 23 s (120 atoms, 9 k-points, spin-polarised, light settings) on 16 vCPUs (AMD EPYC), summing to 2.6 min.", "r²SCAN+rVV10 relaxation, 5 runs (60 atoms, spin-polarised): from 20 s (12 k-points, 2 steps) to 74 s (54 k-points, 2 steps) on 16 vCPUs (AMD EPYC), summing to 4.6 min.", "r²SCAN+rVV10 single point with band energies, 2 runs (60 atoms, 54 k-points, spin-polarised): 69 s (bands at 27 k-points) and 1.7 min (bands at 51 k-points) on 16 vCPUs (AMD EPYC).", "Together these used 2.7 vCPU-hours."]}}